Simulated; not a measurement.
{"formula": "Mo4O11", "space_group": "Cc", "property": "orbital make-up of the electronic states", "method": {"name": "r²SCAN+U (U = 2.7 eV on Mo), with Löwdin's projections of the states", "program": "our DFT code", "known_error": "In our tests on eleven compounds of Cr to Ni, VASP's U, which acts on other orbitals than our DFT code's, gave the d states 1 to 9 points more of the valence edge, in one made the lowest empty state another band's, and moved the d states' centre up by up to 0.4 eV and the anion's p down by up to 0.6 in the five where those were compared, while another choice of orbitals often changes a share by 10 to 60% of itself."}, "notes": ["Our DFT code projects the states on free atoms' orbitals, made orthogonal by Löwdin's method, and our own script averages over energy, so counts and shares are approximate.", "A shell's centre is the mean energy of the middle 80% of its filled states, over all its element's atoms, and its marks are the means around their 10% and 90% points. Its count includes its share of the bonds, so a formally empty shell has one too.", "What a shell has below the lowest energy that is counted, as in the 2s bands of N, O and F, is left out, so its count can be short.", "Energies are from the valence-band top, and states are counted down to −12 eV. A shell may have gaps between its marks, so its centre is a mean and needn't be a level. Weight in a distant band can pull a mark far out, and the centre too.", "The U lowers the filled states of the shell that it acts on and raises the empty ones, so these figures depend on its size.", "The shares of the highest filled and the lowest empty state are means over any states that are degenerate with them. Those within 0.3 eV can differ, since a flatter band nearby can outweigh that state.", "The rest of the states lies in shells that aren't named, such as most elements' outer s, or in no orbital, as between the atoms. Most metals' empty p shells aren't projected on, so their neighbours' counts and shares take in part of that weight.", "The remaining notes are on the crystal's structure and ground state.", "The gap in r²SCAN+U may be too narrow, but a U on Mo or W can also open a gap in a crystal that is really a metal.", "r²SCAN+U can choose the wrong magnetic order, or give one to a crystal that really has none.", "With a U, an order of the d orbitals can distort a crystal far more than it really does."], "caution": "The crystal's structure or ground state is in some doubt; see the notes after the results.", "values": {"filled_shells": {"Mo 4d": {"electrons_per_atom": 3.4, "centre_eV": -5.69, "lower_mark_eV": -7.5, "upper_mark_eV": -2.0}, "O 2p": {"electrons_per_atom": 4.7, "centre_eV": -4.45, "lower_mark_eV": -7.0, "upper_mark_eV": -2.5}}, "shares_within_0.3_eV_of_the_valence_band_top_percent": {"Mo 4d": 68, "O 2p": 29, "the rest": 2}, "shares_within_0.3_eV_of_the_conduction_band_bottom_percent": {"Mo 4d": 76, "O 2p": 21, "the rest": 3}, "shares_of_the_highest_filled_state_percent": {"Mo 4d": 60, "O 2p": 37, "the rest": 3}, "shares_of_the_lowest_empty_state_percent": {"Mo 4d": 85, "O 2p": 13, "the rest": 2}, "other_spins_edge_below_the_valence_band_top_eV": 0.02, "other_spins_edge_above_the_conduction_band_bottom_eV": 0.04, "top_and_bottom_have_opposite_spins": true}, "structure": {"cell": {"a": 13.581, "b": 11.024, "c": 24.73, "beta": 93.73}, "sites": [["Mo", "4a", 0.0004, 0.0032, 0], ["Mo", "4a", 0, 0.4968, 0.5], ["Mo", "4a", 0.0056, 0.2441, 0.3236], ["Mo", "4a", 0.0056, 0.2527, 0.8237], ["Mo", "4a", 0.1637, 0.2468, 0.2036], ["Mo", "4a", 0.1637, 0.2542, 0.7037], ["Mo", "4a", 0.1646, 0.494, 0.3824], ["Mo", "4a", 0.1666, 0.0058, 0.8832], ["Mo", "4a", 0.1731, 0.24, 0.557], ["Mo", "4a", 0.1731, 0.2615, 0.057], ["Mo", "4a", 0.332, 0.4918, 0.266], ["Mo", "4a", 0.3335, 0.2572, 0.9378], ["Mo", "4a", 0.3336, 0.0079, 0.7662], ["Mo", "4a", 0.3336, 0.243, 0.4379], ["Mo", "4a", 0.4896, 0.0114, 0.6467], ["Mo", "4a", 0.4916, 0.4887, 0.1463], ["O", "4a", 0.0514, 0.3492, 0.1574], ["O", "4a", 0.0529, 0.1509, 0.6576], ["O", "4a", 0.0706, 0.1218, 0.8465], ["O", "4a", 0.0712, 0.3789, 0.3478], ["O", "4a", 0.0722, 0.3936, 0.6636], ["O", "4a", 0.0735, 0.1068, 0.1639], ["O", "4a", 0.0807, 0.247, 0.2561], ["O", "4a", 0.0811, 0.26, 0.7563], ["O", "4a", 0.0835, 0.0066, 0.948], ["O", "4a", 0.0828, 0.4933, 0.4483], ["O", "4a", 0.0845, 0.1308, 0.3526], ["O", "4a", 0.0849, 0.3703, 0.8538], ["O", "4a", 0.0894, 0.3566, 0.5403], ["O", "4a", 0.0907, 0.1437, 0.0394], ["O", "4a", 0.1113, 0.4008, 0.0467], ["O", "4a", 0.1124, 0.0999, 0.5459], ["O", "4a", 0.2179, 0.2471, 0.1261], ["O", "4a", 0.2181, 0.2537, 0.6261], ["O", "4a", 0.2283, 0.1206, 0.7213], ["O", "4a", 0.2291, 0.3809, 0.2198], ["O", "4a", 0.2456, 0.1332, 0.2267], ["O", "4a", 0.2465, 0.3683, 0.7253], ["O", "4a", 0.2481, 0.1451, 0.9141], ["O", "4a", 0.2491, 0.3552, 0.4131], ["O", "4a", 0.2489, 0.4942, 0.3182], ["O", "4a", 0.251, 0.0056, 0.8185], ["O", "4a", 0.2629, 0.1129, 0.42], ["O", "4a", 0.2631, 0.387, 0.9187], ["O", "4a", 0.2717, 0.2489, 0.5144], ["O", "4a", 0.2722, 0.2561, 0.0145], ["O", "4a", 0.3895, 0.0044, 0.6888], ["O", "4a", 0.3924, 0.4953, 0.1882], ["O", "4a", 0.4004, 0.3594, 0.2833], ["O", "4a", 0.4024, 0.1401, 0.783], ["O", "4a", 0.4154, 0.3941, 0.789], ["O", "4a", 0.4165, 0.1164, 0.9772], ["O", "4a", 0.417, 0.1063, 0.2887], ["O", "4a", 0.4172, 0.2438, 0.3846], ["O", "4a", 0.4168, 0.2534, 0.8845], ["O", "4a", 0.417, 0.384, 0.4771], ["O", "4a", 0.4346, 0.1312, 0.4829], ["O", "4a", 0.4348, 0.3694, 0.9824], ["O", "4a", 0.4446, 0.0021, 0.0779], ["O", "4a", 0.4468, 0.4975, 0.577]], "relaxed_in": "r²SCAN+U (U = 2.7 eV on Mo)", "starting_structure": "a measured one from the Crystallography Open Database"}, "ground_state": {"method": "r²SCAN+U", "program": "our DFT code", "energy_above_hull_meV_per_atom": 4, "magnetic_order": "ferrimagnetic"}, "notes_on_the_results": {"notes": ["The remaining notes are on the crystal's structure and ground state.", "The crystal's structure is within 0.1 Å of space group Pc.", "The crystal's relaxation began in space group P2_1/c with 60 atoms in the primitive cell, and didn't keep that symmetry.", "Against the structure on which the magnetic orders were first compared, the lowest one's relaxation shifts atoms by up to 0.13 Å.", "The electrons with a U may settle in several states, and this is the lowest that a search found in this cell."]}, "run_times": {"this_property": ["Our DFT code, r²SCAN+U single point with density of states (120 atoms, 48 k-points, 147-point k-mesh for the density of states, spin-polarised): 68 min on 32 vCPUs (AMD EPYC)."]}}